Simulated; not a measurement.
{"formula": "Na2WCl6", "space_group": "P2_1/c", "property": "refractive index and optical absorption", "method": {"name": "r²SCAN+U+rVV10 by independent particles, moved to HSE06's gap, without excitons, local fields, phonons or spin–orbit coupling", "program": "dft", "known_error": "We have no test on magnets, and in our tests on 54 other crystals with direct gaps over 1.2 eV, it missed the refractive index measured below the gap by 3% on average."}, "notes": ["In a magnet one shift for all transitions is crude, and those within an ion's own shell, which colour many such crystals, are missing. If p, d or f levels of W form a band edge, spin–orbit coupling mixes them, which can brighten a weak or forbidden transition, though not one that parity forbids, and can shrink the spread between polarisations.", "Spin–orbit coupling, which is left out, may change the gap and this spectrum.", "The onsets share the error of HSE06's gap. In our one test on a magnet of a 4d or 5d metal HSE06's gap was about 2 eV wider than the measured one, and in 44 magnetic insulators of 3d metals it missed by 0.7 eV on average.", "The remaining notes are on the crystal's structure and ground state.", "The magnetic orders were compared without spin–orbit coupling, which is strong on W, and can change which is lowest.", "r²SCAN+U+rVV10 can choose the wrong magnetic order, or give one to a crystal that really has none."], "caution": "Some of these results are doubtful; see the notes after them.", "structure": {"cell": {"a": 6.541, "b": 6.872, "c": 10.983, "beta": 121.02}, "sites": [["Na", "4e", 0.3221, 0.1047, 0.7768], ["W", "2a", 0, 0, 0], ["Cl", "4e", 0.0938, 0.0341, 0.239], ["Cl", "4e", 0.2239, 0.7059, 0.0614], ["Cl", "4e", 0.3585, 0.1859, 0.0598]], "relaxed_in": "r²SCAN+U+rVV10 (U = 3 eV on W)", "starting_structure": "a calculated one from the Alexandria database"}, "values": {"refractive_index_at_long_wavelengths": 1.94, "electronic_permittivity": 3.75, "refractive_index_at_589_nm": 2.02, "refractive_index_at_589_nm_by_polarisation": {"at 20° from a": 1.95, "at 11° from b": 2.04, "at 15° from c": 2.07}, "birefringence_at_long_wavelengths": 0.077, "birefringence_at_589_nm": 0.119, "abbe_number": null, "onset_of_direct_absorption_at_1_per_μm_eV": 1.83, "onset_above_band_gap_eV": 0.28, "onset_of_direct_absorption_at_10_per_μm_eV": 2.86, "direct_absorption_at_589_nm_per_μm": 0, "efficiency_of_an_ideal_solar_cell_0.5_μm_thick_by_direct_absorption_percent": 10.7}, "ground_state": {"method": "r²SCAN+U+rVV10", "program": "dft", "energy_above_hull_meV_per_atom": 0, "magnetic_order": "antiferromagnetic"}, "notes_on_the_results": {"notes": ["Every transition is moved down by 0.23 eV, which makes the least direct gap 1.57 eV, as in HSE06. The band gap in HSE06 is 1.55 eV, and without phonons nothing is absorbed between the two.", "The transition across r²SCAN+U+rVV10's least direct gap is forbidden or nearly so: its Kane energy 2|p|²/m is under 0.01 eV. No transition at that point up to 3.0 eV higher has a mean Kane energy of 1 eV.", "Some polarisation reaches 1 per μm at 1.72 eV, but from 1.92 to 2.66 eV none does, and only at 2.75 eV do they all. The first polarisation lies at 50° from b and the last nearly perpendicular to the bc plane, 35° apart. In between, the strongest absorption falls back to 0.00 per μm, at 2.22 eV.", "Up to 9 eV, the mean ε₂, smoothed by 0.1 eV, has 6 peaks, of which the lowest in energy and the most prominent are 0.16 at 1.8 eV, 1.6 at 3.0 eV, 2.9 at 6.3 eV and 3.3 at 8.0 eV.", "The mean index rises by 0.1824 from 656 to 486 nm, for an Abbe number of 5.6, which doesn't count, since the crystal absorbs at or near those wavelengths.", "Sunlight (AM1.5G) offers 27.3 mA/cm² above the band gap of 1.55 eV, of which a film 500 nm thick on a mirror, with no reflection at its front, absorbs 9.5. With only the radiative loss of a perfect absorber with that gap, a film's efficiency would be 10.7%.", "A weaker band lies below the main absorption, and the onset at 1 per μm may be either's.", "The remaining notes are on the crystal's structure and ground state.", "The gap in r²SCAN+U+rVV10 may be too narrow, but a U on Mo or W can also open a gap in a crystal that is really a metal."]}, "run_times": {"this_property": ["HSE06 single point with band energies, 2 runs (36 atoms, 8 k-points, bands at 4 k-points, spin-polarised): 95 s to 2.2 min each on 32 vCPUs (Intel Xeon).", "PBEsol+U single point, 2 runs (36 atoms, 4 k-points, spin-polarised): 27 to 33 s each on 4 vCPUs (Intel Xeon).", "PBEsol+U search for the lowest filling of the orbitals (36 atoms, 4 k-points, spin-polarised, light settings): 4.5 min on 4 vCPUs (Intel Xeon).", "r²SCAN+U+rVV10 single point with independent-particle optics (36 atoms, 48 k-points, 12-point k-mesh for the optics, 324 bands, k·p interpolation between the k-points, spin-polarised): 2.2 min on 16 vCPUs (Intel Xeon).", "r²SCAN+U+rVV10 single point with independent-particle optics (36 atoms, 48 k-points, 1 k-point for the optics, 81 empty bands, spin-polarised): 2.8 min on 16 vCPUs (Intel Xeon).", "Together these used 3.7 vCPU-hours."]}}